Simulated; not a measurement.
{"material": "K on InGaAs₂(110)", "family": "semiconductors under one contact", "design": {"semiconductor": "InGaAs2", "face": "(110)", "contact": "K"}, "name": "K on InGaAs₂(110)", "semiconductor": "InGaAs2", "semiconductor_face": "(110)", "contact": "K", "contact_structure": "bcc", "contact_space_group": "Im-3m", "spin": "none, so any magnetic order is left out", "terminating_element": null, "segregated_element": null, "method": "Periodic cells of alternating semiconductor and contact, each with two interfaces and its own orientation of the contact, which takes the strain. The learned potential PET-MAD chose each cell's endings and arrangement. Our DFT code then relaxed all but the semiconductor's middle in r²SCAN (PAW, 480 eV). A barrier joins r²SCAN's Fermi level to the bulk's HSE06 band edges through the electrostatic potential in that middle, with spin–orbit coupling in the valence edge. It and the interface energy are means of the cell's two interfaces. The interface energy is against the bulk semiconductor and the strained contact, whose strain energy is the learned potential's, at the chemical potentials given, which are in the middle of any range that is left free, and against the pure element for any added atoms. That with no reservoir has each cell at the potentials that favour it least, of those that the two crystals allow with the difference between the two mixed elements held as given. A relaxation has settled once its forces are under 0.12 eV/Å and the next step promises under 0.03 eV, or once they are under 0.35 eV/Å and two steps have gained under 0.03 eV.", "check_against_measurements": {"summary": "The calculated electron barriers were compared with 84 published values, for cleanly laid metals and a few silicides on 16 semiconductors, and their difference between two semiconductors under one contact was 0.42 eV off (root mean square), or 0.38 eV without two partly finished cases. Diamond, SiC, GaN and ZnO were then set aside, as their barriers had been 0.6 to 1.2 eV off in separate checks of changing the contact, and on the other eleven it was 0.30 eV off, against 0.58 eV for predicting none, with barriers that were 0.16 eV too low on average, and nearly 0.4 eV on ZnS, ZnTe and CdTe. The difference between two contacts on one III–V crystal was worse than predicting none, and so was that between two nitrides or other such compounds on Si or Ge. On Ge, counting a later comparison, six of the seven contacts that were calculated under 0.35 eV measure 0.49 to 0.60. The ordered alloys, InAs, GaSb, AlSb, AlP, BP, BAs, BeTe, CdSe, the polar faces of CdS, compound contacts on any of these but Si and Ge, hole barriers, interface energies and the effect of changing the face are unchecked.", "properties": {"electron barrier": {"bar": "missed, with an error in a change of 0.42 eV, against a bar of 0.40 and 1.50 for predicting no change, once two partly finished cases are counted", "least_change_taken_as_resolved": "0.45 eV"}}, "failed": {"a barrier's change between two contacts on one III–V crystal": "an error in a change of 0.22 eV, against a bar of 0.40 and 0.17 for predicting no change", "a barrier's change between two nitrides or other such compounds on Si or Ge": "an error in a change of 0.36 eV, against a bar of 0.40 and 0.26 for predicting no change"}}, "notes": ["arsenic's chemical potential is against its layers as r²SCAN relaxed them, which lie much further apart than in grey arsenic", "every interface is clean and at 0 K; the search lets the outer 3 to 4 Å of each crystal mix, which for a reactive metal can take up most or all of the contact, as that may be only 11 Å thick", "the search is short and can miss the lowest arrangement, and the barriers have no image lowering or band bending", "the k-mesh is shifted to leave out the zone's centre, so states at a band's very edge aren't sampled; a negative barrier means that the Fermi level lies in the band, and its size is rough", "VASP supplied the band edges' small steps from the k-mesh to the true extrema, and the spin–orbit shift", "the two mixed elements' chemical potentials differ as the energies of formation of InAs and GaAs do, or as nearly as the contact allows", "InGaAs₂ is an ordered crystal, which stands for the alloy with equal parts"], "caution": "Some of these results are doubtful; see the notes after them.", "electron_barrier_eV": -0.3, "hole_barrier_eV": 0.82, "hse06_band_gap_eV": 0.52, "interface_energy_J_per_m2": -0.45, "interface_energy_with_no_reservoir_J_per_m2": -0.35, "values_are": "means over the cells", "cells_without_a_result": 0, "barrier_standard_error_eV": 0.11, "barrier_standard_error_is": "from the difference between a cell's two interfaces", "chemical_potentials_against_the_elements_eV": {"In": -0.36, "Ga": -0.49, "As": -0.36, "K": 0.0}, "cells": [{"contact_face": "(110)", "contact_strains_percent": [-4.0, -4.8], "area_angstrom2": 73.8, "formula": "As40Ga18In18K16", "electron_barrier_eV": -0.21, "hole_barrier_eV": 0.73, "interface_energy_J_per_m2": -0.49, "rough_electron_barriers_at_the_semiconductors_upper_and_lower_faces_from_the_field_in_its_middle_eV": [-0.01, -0.42], "k_mesh": [4, 4, 1], "largest_force_eV_per_angstrom": 0.083, "relaxation_settled": true, "thickest_mixed_layer_angstrom": 2.9, "contact_atoms": 16, "contact_atoms_over_3.6_angstrom_from_the_semiconductors": 0, "structure_from_the_learned_potential": {"lattice_angstrom": [[4.154, 5.92, 0.0], [-8.308, 5.92, 0.0], [-2.204, 5.188, 36.508]], "species": ["As", "As", "As", "K", "K", "K", "K", "In", "Ga", "As", "As", "As", "Ga", "Ga", "As", "In", "As", "In", "As", "In", "Ga", "Ga", "Ga", "As", "As", "As", "As", "In", "As", "In", "As", "In", "Ga", "As", "Ga", "As", "Ga", "As", "As", "In", "As", "In", "As", "In", "Ga", "As", "Ga", "As", "Ga", "As", "As", "In", "As", "In", "As", "In", "Ga", "As", "Ga", "As", "Ga", "As", "As", "As", "As", "In", "In", "In", "Ga", "Ga", "Ga", "As", "As", "As", "In", "In", "As", "K", "K", "K", "K", "As", "As", "As", "K", "K", "K", "K", "K", "K", "K", "K"], "cartesian_positions_angstrom": [[-3.88, 9.934, -15.72], [-5.588, 4.462, -15.174], [-0.71, 5.163, -14.241], [-3.82, 6.927, -14.207], [0.045, 1.448, -14.186], [-3.394, 3.682, -12.758], [2.085, 4.197, -13.103], [-2.897, 10.05, -13.015], [-0.21, 6.013, -11.903], [2.183, 7.12, -11.706], [-2.181, 7.616, -11.552], [-6.202, 7.363, -11.54], [-4.012, 11.764, -11.152], [-4.162, 6.423, -10.747], [-0.089, 4.625, -9.604], [-1.925, 2.743, -9.517], [-4.018, 4.505, -9.294], [-6.312, 8.953, -9.381], [-4.157, 10.456, -9.139], [-2.047, 8.95, -9.265], [-0.01, 5.846, -7.355], [-4.134, 5.942, -7.222], [-4.162, 11.902, -7.173], [2.046, 7.281, -7.297], [-6.232, 7.319, -7.307], [-2.041, 7.273, -7.269], [-4.154, 4.557, -5.193], [-2.077, 8.88, -5.193], [-4.154, 10.478, -5.193], [-6.231, 8.88, -5.193], [0.0, 4.557, -5.193], [-2.077, 2.96, -5.193], [-4.154, 5.92, -3.116], [-2.077, 7.283, -3.116], [-8.308, 5.92, -3.116], [-6.231, 7.283, -3.116], [0.0, 5.92, -3.116], [2.077, 7.283, -3.116], [-4.154, 4.557, -1.038], [-2.077, 8.88, -1.038], [-4.154, 10.478, -1.038], [-6.231, 8.88, -1.038], [0.0, 4.557, -1.038], [-2.077, 2.96, -1.038], [-4.154, 5.92, 1.038], [-2.077, 7.283, 1.038], [-8.308, 5.92, 1.038], [-6.231, 7.283, 1.038], [0.0, 5.92, 1.038], [2.077, 7.283, 1.038], [-4.154, 4.557, 3.116], [-2.077, 8.88, 3.116], [-4.154, 10.478, 3.116], [-6.231, 8.88, 3.116], [0.0, 4.557, 3.116], [-2.077, 2.96, 3.116], [-4.154, 5.92, 5.193], [-2.077, 7.283, 5.193], [-8.308, 5.92, 5.193], [-6.231, 7.283, 5.193], [0.0, 5.92, 5.193], [2.077, 7.283, 5.193], [-4.152, 4.528, 7.167], [-4.198, 10.499, 7.266], [0.026, 4.534, 7.324], [-2.06, 2.941, 7.27], [-2.112, 8.886, 7.27], [-6.224, 8.759, 7.404], [-3.919, 5.878, 9.164], [-0.105, 6.042, 9.31], [-4.369, 11.751, 9.388], [1.956, 7.4, 9.488], [-2.076, 7.479, 9.464], [-6.105, 7.211, 9.686], [-2.752, 3.821, 10.787], [-5.474, 9.769, 11.092], [-0.092, 4.374, 11.235], [-1.947, 10.163, 11.275], [0.538, 1.595, 12.586], [-3.36, 6.913, 12.258], [1.393, 6.707, 12.818], [-3.346, 3.904, 13.553], [-4.43, 9.751, 13.548], [-0.97, 4.706, 13.657], [1.901, 8.904, 16.565], [-2.513, 7.19, 15.518], [-2.012, 10.992, 15.363], [1.711, 4.008, 15.8], [-0.657, 10.317, 19.763], [-4.684, 8.857, 19.968], [4.431, 6.867, 19.712], [-0.265, 5.92, 19.159]]}, "structure_relaxed_in_r2scan": {"lattice_angstrom": [[4.154, 5.92, 0.0], [-8.308, 5.92, 0.0], [-2.15, 5.185, 36.647]], "species": ["As", "As", "As", "K", "K", "K", "K", "In", "Ga", "As", "As", "As", "Ga", "Ga", "As", "In", "As", "In", "As", "In", "Ga", "Ga", "Ga", "As", "As", "As", "As", "In", "As", "In", "As", "In", "Ga", "As", "Ga", "As", "Ga", "As", "As", "In", "As", "In", "As", "In", "Ga", "As", "Ga", "As", "Ga", "As", "As", "In", "As", "In", "As", "In", "Ga", "As", "Ga", "As", "Ga", "As", "As", "As", "As", "In", "In", "In", "Ga", "Ga", "Ga", "As", "As", "As", "In", "In", "As", "K", "K", "K", "K", "As", "As", "As", "K", "K", "K", "K", "K", "K", "K", "K"], "cartesian_positions_angstrom": [[-3.883, 9.993, -15.68], [-5.572, 4.477, -15.199], [-0.724, 5.158, -14.208], [-3.806, 6.949, -14.23], [0.023, 1.472, -14.232], [-3.432, 3.647, -12.788], [2.094, 4.195, -13.145], [-2.887, 10.092, -13.041], [-0.218, 5.998, -11.925], [2.178, 7.101, -11.676], [-2.176, 7.62, -11.552], [-6.216, 7.369, -11.523], [-4.002, 11.752, -11.162], [-4.166, 6.437, -10.738], [-0.079, 4.624, -9.581], [-1.921, 2.743, -9.516], [-4.018, 4.497, -9.286], [-6.302, 8.959, -9.379], [-4.155, 10.46, -9.127], [-2.051, 8.944, -9.268], [-0.003, 5.837, -7.358], [-4.134, 5.94, -7.229], [-4.163, 11.901, -7.179], [2.046, 7.28, -7.292], [-6.229, 7.317, -7.302], [-2.037, 7.268, -7.265], [-4.154, 4.557, -5.193], [-2.077, 8.88, -5.193], [-4.154, 10.478, -5.193], [-6.231, 8.88, -5.193], [0.0, 4.557, -5.193], [-2.077, 2.96, -5.193], [-4.154, 5.92, -3.116], [-2.077, 7.283, -3.116], [-8.308, 5.92, -3.116], [-6.231, 7.283, -3.116], [0.0, 5.92, -3.116], [2.077, 7.283, -3.116], [-4.154, 4.557, -1.038], [-2.077, 8.88, -1.038], [-4.154, 10.478, -1.038], [-6.231, 8.88, -1.038], [0.0, 4.557, -1.038], [-2.077, 2.96, -1.038], [-4.154, 5.92, 1.038], [-2.077, 7.283, 1.038], [-8.308, 5.92, 1.038], [-6.231, 7.283, 1.038], [0.0, 5.92, 1.038], [2.077, 7.283, 1.038], [-4.154, 4.557, 3.116], [-2.077, 8.88, 3.116], [-4.154, 10.478, 3.116], [-6.231, 8.88, 3.116], [0.0, 4.557, 3.116], [-2.077, 2.96, 3.116], [-4.154, 5.92, 5.193], [-2.077, 7.283, 5.193], [-8.308, 5.92, 5.193], [-6.231, 7.283, 5.193], [0.0, 5.92, 5.193], [2.077, 7.283, 5.193], [-4.153, 4.533, 7.154], [-4.201, 10.492, 7.234], [0.03, 4.551, 7.308], [-2.057, 2.949, 7.28], [-2.108, 8.891, 7.278], [-6.231, 8.767, 7.407], [-3.916, 5.872, 9.181], [-0.091, 6.05, 9.316], [-4.37, 11.736, 9.391], [1.966, 7.419, 9.483], [-2.063, 7.483, 9.46], [-6.106, 7.221, 9.678], [-2.742, 3.857, 10.79], [-5.478, 9.764, 11.075], [-0.088, 4.362, 11.193], [-1.934, 10.144, 11.327], [0.547, 1.609, 12.613], [-3.38, 6.926, 12.267], [1.348, 6.699, 12.847], [-3.397, 3.928, 13.528], [-4.475, 9.769, 13.503], [-0.982, 4.669, 13.622], [1.95, 8.779, 16.45], [-2.484, 7.138, 15.519], [-2.078, 11.018, 15.398], [1.721, 4.017, 15.856], [-0.615, 10.28, 19.801], [-4.674, 8.93, 19.984], [4.408, 6.944, 19.721], [-0.309, 5.824, 19.158]]}}, {"contact_face": "(110)", "contact_strains_percent": [4.7, -6.8], "area_angstrom2": 98.4, "formula": "As53Ga27In24K20", "electron_barrier_eV": -0.4, "hole_barrier_eV": 0.91, "interface_energy_J_per_m2": -0.42, "rough_electron_barriers_at_the_semiconductors_upper_and_lower_faces_from_the_field_in_its_middle_eV": [-0.34, -0.45], "k_mesh": [4, 2, 1], "largest_force_eV_per_angstrom": 0.073, "relaxation_settled": true, "thickest_mixed_layer_angstrom": 4.6, "contact_atoms": 20, "contact_atoms_over_3.6_angstrom_from_the_semiconductors": 0, "structure_from_the_learned_potential": {"lattice_angstrom": [[4.154, 5.92, 0.0], [-12.462, 5.92, 0.0], [-7.177, 3.118, 37.363]], "species": ["As", "As", "Ga", "Ga", "K", "K", "K", "K", "As", "As", "K", "Ga", "As", "As", "As", "As", "In", "In", "In", "In", "Ga", "Ga", "Ga", "Ga", "As", "As", "As", "As", "As", "In", "As", "In", "As", "In", "As", "In", "Ga", "As", "Ga", "As", "Ga", "As", "Ga", "As", "As", "In", "As", "In", "As", "In", "As", "In", "Ga", "As", "Ga", "As", "Ga", "As", "Ga", "As", "As", "In", "As", "In", "As", "In", "As", "In", "Ga", "As", "Ga", "As", "Ga", "As", "Ga", "As", "As", "As", "As", "As", "In", "In", "In", "In", "Ga", "Ga", "Ga", "As", "Ga", "As", "As", "As", "In", "As", "In", "As", "As", "In", "In", "K", "As", "Ga", "Ga", "As", "Ga", "As", "K", "K", "K", "As", "Ga", "K", "As", "As", "K", "K", "K", "K", "K", "K", "K", "K", "K", "K"], "cartesian_positions_angstrom": [[-3.078, 7.326, -15.408], [1.124, 7.505, -14.031], [-1.259, 7.636, -13.779], [-4.007, 8.923, -13.372], [2.514, 4.204, -12.347], [-1.929, 4.483, -12.25], [-10.459, 5.366, -12.165], [-5.552, 5.31, -12.175], [-6.951, 8.145, -12.142], [-2.578, 7.724, -11.739], [0.559, 7.271, -10.803], [-8.493, 7.176, -10.588], [0.176, 4.44, -9.472], [-8.368, 10.762, -9.456], [-4.091, 4.617, -9.422], [-8.311, 4.804, -9.467], [-6.325, 9.084, -9.501], [-2.123, 9.005, -9.397], [-10.144, 8.797, -9.158], [-1.98, 3.35, -8.672], [-0.031, 5.856, -7.32], [-4.182, 5.926, -7.299], [-8.27, 11.778, -7.269], [-8.272, 5.92, -7.246], [-6.224, 7.371, -7.408], [-2.091, 7.299, -7.363], [-2.075, 1.255, -7.223], [-10.364, 7.213, -7.152], [-8.308, 4.557, -5.193], [-6.231, 8.88, -5.193], [-4.154, 4.557, -5.193], [-6.231, 2.96, -5.193], [-8.308, 10.478, -5.193], [-10.385, 8.88, -5.193], [0.0, 4.557, -5.193], [-2.077, 2.96, -5.193], [-8.308, 5.92, -3.116], [-6.231, 7.283, -3.116], [-4.154, 5.92, -3.116], [-2.077, 7.283, -3.116], [-12.462, 5.92, -3.116], [-10.385, 7.283, -3.116], [0.0, 5.92, -3.116], [-2.077, 1.363, -3.116], [-8.308, 4.557, -1.038], [-6.231, 8.88, -1.038], [-4.154, 4.557, -1.038], [-6.231, 2.96, -1.038], [-8.308, 10.478, -1.038], [-10.385, 8.88, -1.038], [0.0, 4.557, -1.038], [-2.077, 2.96, -1.038], [-8.308, 5.92, 1.038], [-6.231, 7.283, 1.038], [-4.154, 5.92, 1.038], [-2.077, 7.283, 1.038], [-12.462, 5.92, 1.038], [-10.385, 7.283, 1.038], [0.0, 5.92, 1.038], [-2.077, 1.363, 1.038], [-8.308, 4.557, 3.116], [-6.231, 8.88, 3.116], [-4.154, 4.557, 3.116], [-2.077, 8.88, 3.116], [-8.308, 10.478, 3.116], [-10.385, 8.88, 3.116], [0.0, 4.557, 3.116], [-2.077, 2.96, 3.116], [-8.308, 5.92, 5.193], [-6.231, 7.283, 5.193], [-4.154, 5.92, 5.193], [-2.077, 7.283, 5.193], [-12.462, 5.92, 5.193], [-10.385, 7.283, 5.193], [0.0, 5.92, 5.193], [-2.077, 1.363, 5.193], [-8.345, 10.429, 7.189], [-4.155, 4.532, 7.242], [-8.297, 4.563, 7.292], [0.02, 4.601, 7.326], [-2.047, 2.996, 7.242], [-6.224, 8.903, 7.252], [-2.08, 8.85, 7.31], [-10.444, 8.805, 7.316], [-8.536, 11.646, 9.293], [-4.163, 5.861, 9.31], [-8.353, 5.958, 9.346], [-6.22, 7.28, 9.327], [0.008, 5.993, 9.425], [-2.073, 1.445, 9.35], [-2.11, 7.291, 9.446], [-10.466, 7.263, 9.506], [-9.634, 9.549, 10.831], [-4.07, 4.54, 11.435], [-1.79, 3.062, 11.412], [-8.236, 4.65, 11.525], [0.322, 4.654, 11.515], [-2.012, 8.812, 11.605], [-5.781, 8.346, 11.656], [-11.357, 5.806, 12.402], [-8.191, 8.691, 12.936], [-4.41, 6.463, 13.039], [-7.543, 6.36, 13.225], [-1.939, 1.532, 13.589], [0.103, 6.108, 13.612], [-2.131, 7.31, 13.843], [1.089, 2.663, 14.021], [-3.976, 3.689, 14.576], [-4.588, 9.34, 14.683], [-6.108, 6.015, 15.142], [3.008, 5.935, 15.314], [-8.233, 8.538, 16.096], [0.8, 5.17, 15.922], [-11.536, 5.935, 16.471], [-1.336, 7.34, 17.106], [-4.878, 5.92, 18.436], [-8.801, 5.124, 17.81], [-9.909, 10.798, 18.606], [-0.965, 2.772, 17.205], [-3.364, 9.817, 21.626], [-7.404, 8.625, 21.119], [-11.269, 7.044, 21.196], [0.956, 7.825, 21.106], [-1.242, 5.152, 22.016]]}, "structure_relaxed_in_r2scan": {"lattice_angstrom": [[4.154, 5.92, 0.0], [-12.462, 5.92, 0.0], [-7.157, 3.064, 37.515]], "species": ["As", "As", "Ga", "Ga", "K", "K", "K", "K", "As", "As", "K", "Ga", "As", "As", "As", "As", "In", "In", "In", "In", "Ga", "Ga", "Ga", "Ga", "As", "As", "As", "As", "As", "In", "As", "In", "As", "In", "As", "In", "Ga", "As", "Ga", "As", "Ga", "As", "Ga", "As", "As", "In", "As", "In", "As", "In", "As", "In", "Ga", "As", "Ga", "As", "Ga", "As", "Ga", "As", "As", "In", "As", "In", "As", "In", "As", "In", "Ga", "As", "Ga", "As", "Ga", "As", "Ga", "As", "As", "As", "As", "As", "In", "In", "In", "In", "Ga", "Ga", "Ga", "As", "Ga", "As", "As", "As", "In", "As", "In", "As", "As", "In", "In", "K", "As", "Ga", "Ga", "As", "Ga", "As", "K", "K", "K", "As", "Ga", "K", "As", "As", "K", "K", "K", "K", "K", "K", "K", "K", "K", "K"], "cartesian_positions_angstrom": [[-3.076, 7.475, -15.399], [1.079, 7.698, -14.024], [-1.273, 7.696, -13.76], [-4.131, 8.865, -13.316], [2.538, 4.108, -12.479], [-1.863, 4.487, -12.279], [-10.529, 5.423, -12.234], [-5.598, 5.226, -12.199], [-6.819, 8.144, -12.034], [-2.604, 7.68, -11.718], [0.593, 7.252, -10.834], [-8.496, 7.178, -10.626], [0.156, 4.448, -9.442], [-8.363, 10.729, -9.45], [-4.12, 4.618, -9.423], [-8.292, 4.812, -9.456], [-6.276, 9.099, -9.495], [-2.128, 8.97, -9.411], [-10.182, 8.788, -9.194], [-2.013, 3.362, -8.664], [-0.035, 5.856, -7.316], [-4.188, 5.918, -7.305], [-8.27, 11.769, -7.286], [-8.267, 5.931, -7.251], [-6.215, 7.376, -7.387], [-2.099, 7.294, -7.343], [-2.078, 1.254, -7.225], [-10.372, 7.218, -7.151], [-8.308, 4.557, -5.193], [-6.231, 8.88, -5.193], [-4.154, 4.557, -5.193], [-6.231, 2.96, -5.193], [-8.308, 10.478, -5.193], [-10.385, 8.88, -5.193], [0.0, 4.557, -5.193], [-2.077, 2.96, -5.193], [-8.308, 5.92, -3.116], [-6.231, 7.283, -3.116], [-4.154, 5.92, -3.116], [-2.077, 7.283, -3.116], [-12.462, 5.92, -3.116], [-10.385, 7.283, -3.116], [0.0, 5.92, -3.116], [-2.077, 1.363, -3.116], [-8.308, 4.557, -1.038], [-6.231, 8.88, -1.038], [-4.154, 4.557, -1.038], [-6.231, 2.96, -1.038], [-8.308, 10.478, -1.038], [-10.385, 8.88, -1.038], [0.0, 4.557, -1.038], [-2.077, 2.96, -1.038], [-8.308, 5.92, 1.038], [-6.231, 7.283, 1.038], [-4.154, 5.92, 1.038], [-2.077, 7.283, 1.038], [-12.462, 5.92, 1.038], [-10.385, 7.283, 1.038], [0.0, 5.92, 1.038], [-2.077, 1.363, 1.038], [-8.308, 4.557, 3.116], [-6.231, 8.88, 3.116], [-4.154, 4.557, 3.116], [-2.077, 8.88, 3.116], [-8.308, 10.478, 3.116], [-10.385, 8.88, 3.116], [0.0, 4.557, 3.116], [-2.077, 2.96, 3.116], [-8.308, 5.92, 5.193], [-6.231, 7.283, 5.193], [-4.154, 5.92, 5.193], [-2.077, 7.283, 5.193], [-12.462, 5.92, 5.193], [-10.385, 7.283, 5.193], [0.0, 5.92, 5.193], [-2.077, 1.363, 5.193], [-8.35, 10.43, 7.176], [-4.153, 4.535, 7.23], [-8.297, 4.562, 7.277], [0.026, 4.606, 7.311], [-2.041, 3.0, 7.234], [-6.229, 8.904, 7.252], [-2.078, 8.849, 7.313], [-10.441, 8.801, 7.319], [-8.54, 11.629, 9.312], [-4.168, 5.863, 9.299], [-8.354, 5.948, 9.343], [-6.231, 7.271, 9.299], [0.005, 6.002, 9.41], [-2.076, 1.447, 9.32], [-2.113, 7.296, 9.44], [-10.462, 7.26, 9.506], [-9.629, 9.532, 10.837], [-4.046, 4.553, 11.411], [-1.789, 3.056, 11.383], [-8.237, 4.623, 11.496], [0.32, 4.648, 11.475], [-1.982, 8.832, 11.602], [-5.753, 8.325, 11.644], [-11.319, 5.773, 12.445], [-8.174, 8.672, 12.924], [-4.384, 6.467, 13.039], [-7.504, 6.348, 13.18], [-1.957, 1.539, 13.533], [0.118, 6.094, 13.576], [-2.101, 7.323, 13.808], [1.084, 2.636, 14.022], [-3.908, 3.68, 14.672], [-4.56, 9.369, 14.76], [-6.035, 6.024, 15.058], [3.008, 5.919, 15.24], [-8.191, 8.504, 16.131], [0.81, 5.162, 15.848], [-11.51, 5.884, 16.275], [-1.364, 7.209, 17.116], [-5.001, 5.936, 18.391], [-9.055, 5.19, 18.07], [-9.897, 10.83, 18.651], [-0.873, 2.742, 17.262], [-3.351, 10.051, 21.902], [-7.341, 8.687, 21.26], [-11.254, 7.227, 21.391], [0.925, 7.738, 21.223], [-1.49, 5.193, 22.235]]}}], "notes_on_the_results": {"notes": ["in cell 1 the two interfaces together are rich in the semiconductor's anions, as the search could choose among a face's endings and add atoms; a real contact with fewer to draw on could have another barrier", "in cells 1 and 2 none of the contact's atoms is clear of the semiconductor's, so the Fermi level is the reacted layer's, which needn't be a metal", "at electron barriers under 0.17 eV the Fermi level is inside r²SCAN's own conduction band, whose electrons may hold the barrier up", "in all of its cells the two crystals have mixed, so the interface isn't abrupt: the barrier there is that of the mixed layer found, and not of the contact's own crystal and face, and the interface energy includes the heat of that reaction, as far as this thin cell and short search let it go", "the search could add or remove atoms at the chemical potentials given, as if from a reservoir, and the interface energy includes what that gained; had the two crystals been their only source, with pure elements left over or the alloy's proportions shifted, the same cells would give −0.35 J/m², or less if those elements reacted in turn", "in cells 1 and 2 the thin contact has sheared, changed its structure or lost its order, as most atoms in its middle have left its crystal's sites, and the interface energy includes what that gained", "the calculated gap is 0.2 to 0.4 eV narrower than the measured one"]}, "run_times": ["structure search with the learned potential PET-MAD, 2 runs (92 to 124 atoms): 484 to 488 s each on 16 vCPUs (AMD EPYC).", "r²SCAN relaxation in our DFT code, 2 runs (92 to 124 atoms): 217 to 331 s each on 16 vCPUs (Intel Xeon).", "r²SCAN single point in our DFT code (92 atoms): 608 s on 16 vCPUs (Intel Xeon).", "r²SCAN single point in our DFT code (124 atoms): 226 s on 16 vCPUs (Intel Xeon)."]}